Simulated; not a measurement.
{"formula": "Rb4CaNp3O12", "space_group": "Im-3m", "property": "effective masses", "method": {"name": "r²SCAN without spin–orbit coupling or phonons, as the bare bands' conductivity masses, averaged over each edge's carriers at 300 K", "program": "The DFT code and BoltzTraP2 26.3.1"}, "notes": ["The distance to the next band is the least at one k-point, among the states within 0.1 eV of the edge.", "The moments are held in their order, which a real crystal may have lost at 300 K. Another order, even of nearly the same energy, can halve or double a heavy mass.", "Values are capped at 50 mₑ. A heavier mass is only rough, and the interpolation's noise can make it far too light.", "The calculated cell is nearly 8 copies of a smaller one. That folds the bands, so the next band can be the same one, brought from another wavevector.", "In reality an actinide's 5f bands are much changed by spin–orbit coupling and by correlation, which are left out, so the figures for any edge that is made of them are only a rough guide.", "The remaining notes are on the crystal's structure and ground state.", "A partly filled 5f shell has several states in r²SCAN, and a calculation can end in one that is up to 0.1 eV per atom above the lowest, with another gap and another ranking of the magnetic orders.", "The ground state's moments on neptunium are the spins alone, without the orbital moments that spin–orbit coupling brings. The real moments on neptunium, and their order, may be quite different, or they may vanish.", "r²SCAN puts the filled 5f levels of neptunium too high and the empty ones too low, so the real gap may be much wider than r²SCAN's, as it was by 1.5 to 2 eV in our tests of three dioxides.", "With spin–orbit coupling a gap in r²SCAN is usually too narrow, so it needn't be nearer the real one than the gap without.", "r²SCAN can choose the wrong magnetic order, or give one to a crystal that really has none."], "caution": "Some of these results are doubtful; see the notes after them.", "values": {"electron_mass_mₑ": 2.9, "electron_density_of_states_mass_mₑ": 5.6, "effective_density_of_conduction_states_at_300_K_per_cm3": 3.4e+20, "distance_to_the_next_conduction_band_of_its_spin_eV": 0.0, "hole_mass_mₑ": "over 50", "hole_density_of_states_mass_mₑ": 48, "effective_density_of_valence_states_at_300_K_per_cm3": 8.3e+21, "distance_to_the_next_valence_band_of_its_spin_eV": 0.0}, "structure": {"cell": {"a": 8.618}, "sites": [["Rb", "8c", 0.25, 0.25, 0.25], ["Ca", "2a", 0, 0, 0], ["Np", "6b", 0, 0.5, 0.5], ["O", "12d", 0.25, 0, 0.5], ["O", "12e", 0.2763, 0, 0]], "relaxed_in": "r²SCAN", "starting_structure": "a calculated one from the Alexandria database"}, "ground_state": {"method": "r²SCAN", "program": "dft", "energy_above_hull_meV_per_atom": 0, "magnetic_order": "antiferromagnetic"}, "notes_on_the_results": {"notes": ["Three bands of one spin meet at the conduction bottom, to within 5 meV.", "Holes: 5400 mₑ in all directions. Their density-of-states mass, with all bands and valleys, is 48.0 mₑ. Two bands of one spin meet at the edge, to within 5 meV.", "The gap of these bands, 1.72 eV, is well under HSE06's, 3.57, so their edges may be other states than the real ones, or have other shapes.", "The remaining notes are on the crystal's structure and ground state.", "The ground state's band edges weren't searched for again with spin–orbit coupling, so its gap with that may be too wide."], "on_the_method": {"known_error": "We have no test on magnets or on bands as narrow as its holes', whose masses depend strongly on the functional, and whose real carriers often hop as small polarons."}}, "run_times": {"this_property": ["r²SCAN single point with band energies, 8 runs (40 atoms, 54 k-points, spin-polarised): from 44 s (bands at 10 k-points) to 4.6 min (bands at 160 k-points) on 16 vCPUs, summing to 18 min.", "BoltzTraP2, band interpolation and Boltzmann transport (40 atoms, 24 bands, 60 irreducible k-points): 4 s on 4 vCPUs (AMD EPYC).", "Together these used 4.9 vCPU-hours."]}}